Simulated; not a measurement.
{"material": "amorphous SiO₂/largely crystalline HfO₂ with an oxide layer of 50% Li and 50% Ti", "family": "dipole layers between amorphous silica and largely crystalline hafnia", "design": {"dopant": "Li", "codopant": "Ti", "share": 50}, "added_cations_1e14_per_cm2": {"Li": 3.63, "Ti": 3.63}, "method": "Learned potentials made this structure. NEP89 quenched the two films, and PET-MAD relaxed them, and then, with every mass set to 25 u, melted the middle of the stack at 5000 K, held it at 3200 K for 4.5 ps, cooled it to 1400 K in 9 ps and then to 100 K, and relaxed it. r²SCAN at 500 eV (PAW, Γ point, dipole correction) then relaxed it for up to 12 steps, towards 0.12 eV/Å. Atoms tagged 0 stayed where the potentials put them, and those tagged 2 moved as one body. The undoped stacks' and crystalline oxides' values were calculated beforehand in the DFT code, with the same PAW files. A threshold shift is the vacuum step of a blank, which is the same stack with a layer of HfO₂, less this stack's.", "check_against_measurements": "This method missed its check: for six elements, differences between mean shifts were 0.32 V off, where 0.25 was allowed and predicting no change gives 0.44. That supports a large change's direction, and not its size. The other quantities are unchecked. No measured shift was compared for Li. Measured with Ti alone, in other stacks: about +0.25 V for 1 nm of its oxide (Maeng et al., Applied Physics Letters 96, 082905, 2010).", "limits": "There is no silicon channel, gate metal or fixed charge, and the layer was put at the interface by hand. The potentials have no explicit long-range electrostatics. PET-MAD's energies favour large dipoles more than r²SCAN's do, so it probably exaggerates differences between layers. The slab's free faces can set its gap. The melt's height is fixed by an assumed volume for each oxide, which the added thickness mostly repeats.", "note": "This is one small glass. Its step scatters from glass to glass by 0.6 to 1.2 V, depending on the layer, so only the mean of many is a prediction. A state's shares are as the DFT code divides it among the atoms, and another division would give other shares.", "zero_of_the_shifts": "The blank only adds HfO₂ to HfO₂, which should shift nothing, yet its vacuum step lies 0.26 ± 0.05 V from that of the stack with no layer, for an unknown cause. So the zero of these shifts is unsure by about that much, and those from the blank were mostly more negative than the measured ones.", "threshold_shift_of_all_cells_V": {"mean": -0.652, "standard_error": 0.075, "cells": 128, "mean_from_the_stack_with_no_layer": -0.387}, "r2SCAN": {"vacuum_step_hafnia_less_silica_eV": -0.78, "slab_gap_eV": 3.113, "highest_filled_state_shares": {"O": 0.96, "Si": 0.0, "Hf": 0.04, "Li": 0.0, "Ti": 0.0}, "lowest_empty_state_shares": {"O": 0.19, "Si": 0.01, "Hf": 0.03, "Li": 0.0, "Ti": 0.77}, "threshold_shift_V": -0.74, "largest_force_left_eV_per_angstrom": 0.114, "dopants": {"Li": {"effective_coordination_number": 2.82, "oxygen_bond_angstrom": 1.962, "share_of_its_oxygens_on_Si": 0.64, "share_of_its_oxygens_on_Hf": 0.36}, "Ti": {"effective_coordination_number": 4.31, "oxygen_bond_angstrom": 1.869, "share_of_its_oxygens_on_Si": 0.56, "share_of_its_oxygens_on_Hf": 0.44}}, "Si_O_Si_bridges": 40, "oxygens_on_one_Si": 16, "O_O_bonds": 0}, "structure_from_the_learned_potentials": {"cell_angstrom": [10.5, 10.5, 28.0], "elements": "O Si O Si O O O Si O O Si Si O O Si Si O Si O Si O O O O O O Si O O Si Si O Si O O O O O O O O O Si O Si Si Si Si O O O O O O O O Si Si O O O O Si Si O O Si O O O O Si O O Hf O Hf O O O O O O O Hf Hf O Hf O O O O O O O O O O O Hf O Hf O O O Hf Hf O Hf O Hf O O O O Hf O O O O O Hf Hf Hf O Hf O Hf O O O O O Hf Hf O Hf Hf Hf O Hf O Hf O O O O O O Li O Li O O Ti O Ti Ti Ti Li Li O", "tags": "100110101110011100010110001110011100100000011001011110001000101100111110121121111111111222122111222222212111222122212121222111112221211222211122111111111111111111", "positions_angstrom": [[5.612, 1.217, 12.232], [8.084, 5.656, 6.506], [2.458, 1.23, 7.702], [1.81, 2.074, 11.022], [4.084, 6.296, 9.912], [4.621, 7.228, 5.411], [2.376, 3.087, 9.794], [8.967, 0.831, 7.091], [8.28, 3.796, 11.828], [6.022, 7.838, 10.198], [4.203, 7.733, 13.864], [7.81, 8.662, 6.708], [7.625, 8.585, 8.341], [8.509, 6.244, 10.676], [5.241, 6.696, 11.005], [6.554, 9.113, 9.42], [8.011, 5.58, 8.135], [2.859, 3.557, 5.673], [8.404, 7.239, 6.179], [1.45, 6.734, 14.475], [5.014, 1.647, 7.149], [0.135, 7.432, 13.788], [6.749, 2.667, 17.388], [6.356, 9.006, 6.076], [0.539, 3.223, 7.871], [4.599, 8.04, 7.875], [6.851, 0.971, 11.22], [9.666, 4.162, 9.759], [10.026, 10.334, 13.69], [5.016, 5.669, 5.825], [3.93, 6.607, 8.301], [7.177, 10.019, 10.593], [1.181, 7.405, 9.239], [6.128, 5.345, 11.286], [9.648, 1.973, 6.142], [4.716, 5.544, 7.403], [1.544, 0.788, 10.047], [10.43, 6.488, 8.859], [6.643, 5.344, 5.741], [5.637, 10.237, 8.664], [2.336, 6.854, 8.059], [2.965, 3.714, 7.285], [6.07, 1.26, 8.296], [8.201, 0.946, 12.215], [7.655, 5.332, 11.867], [10.417, 3.417, 6.352], [4.815, 8.59, 6.345], [9.236, 10.093, 12.257], [9.85, 0.458, 8.385], [10.016, 10.203, 10.869], [6.361, 10.421, 16.943], [0.325, 2.595, 11.561], [0.962, 7.37, 10.896], [3.967, 4.629, 5.078], [7.546, 1.38, 7.649], [0.984, 8.976, 8.95], [7.389, 10.276, 15.668], [3.644, 0.997, 6.56], [3.87, 9.921, 6.13], [9.304, 4.615, 6.121], [2.78, 6.966, 13.638], [1.226, 3.705, 5.37], [9.157, 5.611, 9.278], [9.88, 3.883, 11.36], [8.76, 9.914, 6.303], [3.258, 1.998, 5.314], [0.345, 10.353, 9.523], [10.484, 5.183, 12.103], [6.292, 1.879, 9.869], [1.315, 5.203, 14.927], [2.92, 1.935, 12.119], [2.073, 2.758, 8.237], [8.393, 8.988, 15.703], [3.216, 9.083, 21.1], [6.741, 4.294, 18.705], [4.866, 7.208, 15.257], [1.464, 7.969, 21.385], [9.158, 3.716, 14.801], [1.41, 8.23, 19.272], [4.958, 8.282, 19.274], [0.283, 0.002, 16.814], [8.485, 5.464, 19.172], [5.016, 0.265, 18.982], [1.463, 2.941, 19.172], [3.226, 9.697, 18.924], [4.805, 7.024, 17.284], [3.213, 8.236, 17.52], [10.215, 0.056, 22.488], [8.463, 4.153, 22.914], [4.962, 4.153, 22.922], [8.453, 8.323, 19.286], [8.466, 1.347, 22.863], [1.466, 9.407, 22.912], [1.276, 2.624, 15.678], [3.107, 5.708, 17.164], [1.457, 5.415, 19.065], [10.214, 9.083, 21.099], [8.463, 9.405, 22.914], [4.964, 6.596, 22.864], [3.216, 5.303, 22.49], [10.211, 1.306, 20.904], [3.216, 0.052, 22.491], [1.461, 6.597, 22.857], [6.69, 7.888, 17.517], [1.46, 1.349, 22.861], [8.429, 6.821, 17.72], [10.221, 4.303, 18.935], [8.439, 2.978, 19.262], [6.714, 0.054, 22.49], [3.217, 3.833, 21.099], [8.462, 2.718, 21.388], [8.5, 0.275, 18.553], [6.71, 3.834, 21.101], [3.216, 1.306, 20.908], [4.965, 9.404, 22.918], [1.552, 1.67, 17.471], [6.709, 6.557, 20.908], [1.415, 7.788, 15.731], [6.712, 9.085, 21.098], [1.39, 0.213, 19.077], [10.214, 6.555, 20.904], [8.463, 7.969, 21.388], [6.713, 5.302, 22.492], [1.512, 6.952, 17.679], [3.166, 0.464, 17.294], [10.329, 9.204, 15.344], [8.873, 8.513, 12.243], [4.89, 1.612, 17.411], [1.467, 4.155, 22.914], [3.215, 6.556, 20.907], [4.968, 1.347, 22.866], [4.74, 1.541, 15.281], [8.466, 6.594, 22.858], [3.293, 4.38, 18.795], [6.633, 9.453, 18.824], [10.215, 3.831, 21.099], [4.964, 7.966, 21.389], [1.466, 2.717, 21.387], [10.215, 5.303, 22.487], [8.005, 6.059, 13.213], [10.244, 9.594, 18.78], [7.187, 5.38, 16.975], [4.963, 2.716, 21.391], [6.713, 1.308, 20.907], [10.028, 2.845, 17.412], [8.338, 1.11, 15.817], [4.908, 7.294, 12.456], [4.972, 3.027, 19.216], [10.132, 8.049, 17.41], [7.815, 5.135, 14.848], [10.211, 5.479, 17.152], [4.469, 2.472, 11.326], [3.312, 3.014, 17.296], [6.556, 10.269, 14.299], [4.93, 0.477, 13.87], [4.029, 9.364, 13.878], [0.05, 3.996, 15.728], [9.998, 7.018, 12.053], [8.41, 1.841, 17.586], [2.788, 3.828, 15.527], [8.889, 1.899, 14.053], [5.069, 5.492, 18.684]]}, "structure_after_r2SCAN": {"cell_angstrom": [10.5, 10.5, 28.0], "elements": "O Si O Si O O O Si O O Si Si O O Si Si O Si O Si O O O O O O Si O O Si Si O Si O O O O O O O O O Si O Si Si Si Si O O O O O O O O Si Si O O O O Si Si O O Si O O O O Si O O Hf O Hf O O O O O O O Hf Hf O Hf O O O O O O O O O O O Hf O Hf O O O Hf Hf O Hf O Hf O O O O Hf O O O O O Hf Hf Hf O Hf O Hf O O O O O Hf Hf O Hf Hf Hf O Hf O Hf O O O O O O Li O Li O O Ti O Ti Ti Ti Li Li O", "tags": "100110101110011100010110001110011100100000011001011110001000101100111110121121111111111222122111222222212111222122212121222111112221211222211122111111111111111111", "positions_angstrom": [[5.586, 1.33, 12.161], [8.084, 5.656, 6.506], [2.458, 1.23, 7.702], [1.793, 2.064, 11.027], [4.057, 6.281, 9.901], [4.621, 7.228, 5.411], [2.375, 3.066, 9.798], [8.967, 0.831, 7.091], [8.249, 3.78, 11.757], [6.052, 7.762, 10.108], [4.104, 7.781, 13.706], [7.81, 8.662, 6.708], [7.625, 8.585, 8.341], [8.47, 6.22, 10.643], [5.237, 6.682, 10.959], [6.539, 9.099, 9.412], [8.011, 5.58, 8.135], [2.859, 3.557, 5.673], [8.404, 7.239, 6.179], [1.423, 6.694, 14.272], [5.014, 1.647, 7.149], [0.063, 7.388, 13.661], [6.685, 2.614, 17.141], [6.356, 9.006, 6.076], [0.539, 3.223, 7.871], [4.599, 8.04, 7.875], [6.824, 0.999, 11.185], [9.663, 4.146, 9.72], [9.998, 10.314, 13.566], [5.016, 5.669, 5.825], [3.93, 6.607, 8.301], [7.071, 9.996, 10.639], [1.188, 7.406, 9.222], [6.083, 5.312, 11.261], [9.648, 1.973, 6.142], [4.716, 5.544, 7.403], [1.526, 0.769, 10.072], [10.43, 6.488, 8.859], [6.643, 5.344, 5.741], [5.637, 10.237, 8.664], [2.336, 6.854, 8.059], [2.965, 3.714, 7.285], [6.07, 1.26, 8.296], [8.189, 0.958, 12.141], [7.612, 5.305, 11.834], [10.417, 3.417, 6.352], [4.815, 8.59, 6.345], [9.167, 10.062, 12.174], [9.85, 0.458, 8.385], [9.954, 10.154, 10.8], [6.281, 10.368, 16.709], [0.31, 2.597, 11.545], [0.974, 7.376, 10.872], [3.967, 4.629, 5.078], [7.546, 1.38, 7.649], [0.984, 8.976, 8.95], [7.291, 10.221, 15.419], [3.644, 0.997, 6.56], [3.87, 9.921, 6.13], [9.304, 4.615, 6.121], [2.72, 6.962, 13.396], [1.226, 3.705, 5.37], [9.16, 5.601, 9.263], [9.856, 3.875, 11.324], [8.76, 9.914, 6.303], [3.258, 1.998, 5.314], [0.341, 10.346, 9.506], [10.448, 5.193, 12.037], [6.311, 1.902, 9.832], [1.294, 5.161, 14.708], [2.91, 1.923, 12.118], [2.073, 2.758, 8.237], [8.317, 8.953, 15.486], [3.144, 9.022, 20.831], [6.683, 4.241, 18.445], [4.752, 7.25, 15.087], [1.391, 7.908, 21.116], [9.113, 3.647, 14.562], [1.312, 8.176, 19.022], [4.896, 8.218, 19.013], [0.21, -0.034, 16.594], [8.415, 5.422, 18.91], [4.95, 0.2, 18.758], [1.394, 2.883, 18.904], [3.152, 9.66, 18.692], [4.725, 6.993, 17.101], [3.127, 8.188, 17.32], [10.142, -0.005, 22.219], [8.391, 4.093, 22.645], [4.89, 4.092, 22.653], [8.395, 8.269, 19.023], [8.393, 1.287, 22.594], [1.394, 9.347, 22.643], [1.216, 2.569, 15.417], [3.048, 5.665, 16.942], [1.38, 5.353, 18.824], [10.141, 9.023, 20.83], [8.39, 9.345, 22.645], [4.891, 6.535, 22.596], [3.143, 5.242, 22.221], [10.139, 1.245, 20.634], [3.144, -0.008, 22.222], [1.388, 6.537, 22.588], [6.625, 7.825, 17.279], [1.388, 1.288, 22.592], [8.359, 6.776, 17.455], [10.149, 4.25, 18.677], [8.376, 2.924, 18.995], [6.642, -0.007, 22.221], [3.144, 3.773, 20.83], [8.39, 2.657, 21.119], [8.436, 0.227, 18.287], [6.638, 3.774, 20.832], [3.143, 1.246, 20.639], [4.892, 9.344, 22.648], [1.488, 1.616, 17.211], [6.636, 6.496, 20.639], [1.415, 7.743, 15.524], [6.639, 9.024, 20.829], [1.322, 0.166, 18.842], [10.141, 6.495, 20.635], [8.39, 7.908, 21.119], [6.64, 5.242, 22.223], [1.448, 6.89, 17.449], [3.101, 0.422, 17.063], [10.27, 9.124, 15.171], [8.787, 8.485, 12.168], [4.827, 1.564, 17.202], [1.394, 4.095, 22.645], [3.143, 6.496, 20.638], [4.895, 1.286, 22.598], [4.683, 1.54, 15.088], [8.393, 6.534, 22.589], [3.221, 4.318, 18.537], [6.57, 9.399, 18.571], [10.143, 3.771, 20.83], [4.892, 7.906, 21.12], [1.393, 2.657, 21.118], [10.142, 5.243, 22.218], [7.928, 6.025, 13.184], [10.185, 9.549, 18.544], [7.135, 5.305, 16.715], [4.891, 2.656, 21.122], [6.64, 1.248, 20.638], [9.965, 2.793, 17.151], [8.226, 1.067, 15.549], [4.918, 7.369, 12.361], [4.9, 2.958, 18.958], [10.066, 7.999, 17.145], [7.704, 5.004, 14.752], [10.15, 5.419, 16.895], [4.425, 2.545, 11.278], [3.249, 2.97, 17.032], [6.419, 10.172, 14.074], [4.817, 0.478, 13.696], [3.851, 9.396, 13.7], [0.005, 3.948, 15.483], [9.956, 7.033, 11.933], [8.35, 1.787, 17.316], [2.748, 3.734, 15.239], [8.916, 1.837, 13.87], [5.012, 5.42, 18.443]]}, "run_times": ["melt and quench of 2 cells with the learned potential PET-MAD, 64 runs (162 atoms): 2,114 to 5,623 s each on 4 vCPUs (AMD EPYC, Intel Xeon).", "r²SCAN relaxation, 128 runs (162 atoms): 72 to 1,006 s each on 16 vCPUs (AMD EPYC, Intel Xeon).", "HSE06 single point, 4 runs (162 atoms): 407 to 1,090 s each on 16 vCPUs (AMD EPYC, Intel Xeon)."]}